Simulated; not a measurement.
{"formula": "Sr2GeSe4", "space_group": "P2_1/m", "property": "effective masses", "method": {"name": "r²SCAN+rVV10 without spin–orbit coupling or phonons, as the bare bands' conductivity masses, averaged over each edge's carriers at 300 K", "program": "The DFT code and BoltzTraP2 26.3.1", "known_error": "In our tests against HSE06 with spin–orbit coupling, r²SCAN's mean masses were 8% off for the electrons of 12 semiconductors and 13% off for the holes of nine, which were mostly too light."}, "notes": ["A carrier's mass is the harmonic mean over directions.", "The distance to the next band is the least at one k-point, among the states within 0.1 eV of the edge.", "Coordinates of k are in the reciprocal axes of the conventional cell.", "The remaining notes are on the crystal's structure and ground state.", "The gap in r²SCAN+rVV10 is typically 20 to 30% too narrow, by our tests."], "values": {"electron_mass_mₑ": 0.71, "electron_masses_by_direction_mₑ": {"at 3° from c": 0.46, "along b": 0.57, "at 3° from the normal to the bc plane": 3.0}, "electron_density_of_states_mass_mₑ": 0.91, "effective_density_of_conduction_states_at_300_K_per_cm3": 2.2e+19, "conduction_bottom_at": "zone-boundary point k = (0.5, 0, 0)", "distance_to_the_next_conduction_band_eV": 0.21, "hole_mass_mₑ": 0.61, "hole_masses_by_direction_mₑ": {"along b": 0.24, "normal to the bc plane": 2.0, "along c": 3.3}, "hole_density_of_states_mass_mₑ": 0.99, "effective_density_of_valence_states_at_300_K_per_cm3": 2.5e+19, "valence_top_at": "Γ", "distance_to_the_next_valence_band_eV": 0.24}, "structure": {"cell": {"a": 7.002, "b": 6.978, "c": 8.461, "beta": 107.83}, "sites": [["Sr", "2e", 0.2304, 0.25, 0.0575], ["Sr", "2e", 0.2556, 0.25, 0.5638], ["Ge", "2e", 0.774, 0.25, 0.1969], ["Se", "2e", 0.5865, 0.25, 0.3847], ["Se", "2e", 0.5945, 0.25, 0.9132], ["Se", "4f", 0.0005, 0.0076, 0.7427]], "relaxed_in": "r²SCAN+rVV10", "starting_structure": "a calculated one from the Open Quantum Materials Database"}, "ground_state": {"method": "r²SCAN+rVV10", "program": "dft", "energy_above_hull_meV_per_atom": 13, "magnetic_order": "none"}, "notes_on_the_results": {"notes": ["The remaining notes are on the crystal's structure and ground state.", "The crystal lies 13 meV per atom above another structure of this formula, a measured one (COD 1536638) in space group Ama2."]}, "run_times": {"this_property": ["r²SCAN+rVV10 single point with band energies, 6 runs (14 atoms, 24 k-points): from 10 s (bands at 48 k-points) to 28 s (bands at 320 k-points) on 16 vCPUs, summing to 2.0 min.", "BoltzTraP2, band interpolation and Boltzmann transport (14 atoms, 5 bands, 674 irreducible k-points): 31 s on 4 vCPUs (AMD EPYC).", "Together these used 34 vCPU-minutes."]}}